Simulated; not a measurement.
{"material": "amorphous B₀.₅Mg₀.₅O₀.₉₁N₀.₂₃ on 4H-SiC", "family": "amorphous insulators on GaN and silicon carbide", "design": {"channel": "4H-SiC", "host": "B", "guest": "Mg", "share": 0.5, "nitrogen": 0.2}, "what": "one periodic stack of amorphous B₀.₅Mg₀.₅O₀.₉₁N₀.₂₃ and 4H-SiC(0001), with two interfaces", "formula": "Mg30B30C120H24N16O63Si120", "method": "Quenched from the melt with the learned potential PET-MAD, and partly relaxed in r²SCAN with the channel's inner planes held. The barriers use this stack's line-up, HSE06 edges for the channel, and dielectric-dependent PBE0 edges for the vibrating glass. The channel is two mirrored halves, whose backs are capped with hydrogen and face each other across a gap.", "check_against_measurements": {"summary": "Barriers for holes were compared with 18 photoemission values from three groups, mostly of simple oxides on GaN. A change of insulator within one group's values was 0.63 eV off, against 1.03 eV for predicting no change, but among the metal oxides alone it was hardly better than predicting no change. Barriers for electrons failed the same check (1.6 eV off, no better than no change), and oxynitrides, the interface's own dipole and the other properties are unchecked.", "properties": {"barrier for holes": {"bar": "missed, with an error in a change of 0.63 eV, where 0.5 was allowed and predicting no change gives 1.03", "least_change_taken_as_resolved": "0.65 eV"}}, "failed": {"barrier for electrons": "an error in a change of 1.63 eV, against a bar of 0.50 and 1.60 for predicting no change"}}, "known_limit": "Against 12 measured cases on GaN and SiC, ten of this method's conduction edges were within about 0.8 eV, as often high as low. MgO's was about 3 eV too low, and that of an oxide of Al and Ti 1.5 eV too high. So a change in the barrier for electrons between insulators was no better than predicting none.", "caveats": ["By our own rule, a cell is partly crystallised if its cations' strongest Bragg peak is over half a perfect crystal's. Glassy ones have 0.15 to 0.4 of it, and some lie between.", "The hybrid's gaps of these glasses can miss those of real films by about 2 eV either way. Silica's is 9.9 eV against a measured 8.9 (Afanas'ev and Stesmans, 2000), and MgO's barriers on GaN are 2.3 eV for holes and 0.1 for electrons, against a measured 1.2 and 2.8 (Supardan and colleagues, 2019)."], "why_null": "On GaN, this method put the conduction edge about 3 eV too low for MgO, and 1.5 eV too high for an oxide of Al and Ti, so it gives no barrier for electrons for insulators like those.", "quench_ps": 14.4, "partly_crystallised": false, "strongest_bragg_peak_of_the_cations": 0.169, "barriers_ev": {"electrons": null, "holes": 2.804}, "r2scan_gap_at_one_k_point_ev": 2.052, "largest_force_left_ev_angstrom": 0.063, "structure_from_learned_potential": {"lattice_angstrom": [[9.228, 5.328, 0.0], [-9.228, 5.328, 0.0], [0.0, 0.0, 46.583]], "sites_fractional": [["Si", 0.0012, 0.5024, 0.587], ["Si", 0.1664, 0.8374, 0.5885], ["Si", 0.9956, 0.0, 0.5872], ["Si", 0.1573, 0.3289, 0.5894], ["Si", 0.3266, 0.664, 0.5884], ["Si", 0.3335, 0.1701, 0.5901], ["Si", 0.5022, 0.5051, 0.588], ["Si", 0.6738, 0.838, 0.5885], ["Si", 0.508, 0.0113, 0.5883], ["Si", 0.6658, 0.3354, 0.5863], ["Si", 0.8324, 0.6667, 0.5883], ["Si", 0.8308, 0.1736, 0.5868], ["C", 0.1662, 0.6702, 0.5746], ["C", 0.3358, 0.0029, 0.5757], ["C", 0.1655, 0.1674, 0.5758], ["C", 0.3294, 0.4987, 0.5762], ["C", 0.5, 0.8343, 0.5779], ["C", 0.499, 0.3364, 0.5748], ["C", 0.6686, 0.6708, 0.5742], ["C", 0.8323, 0.0058, 0.5742], ["C", 0.6668, 0.1706, 0.5727], ["C", 0.8341, 0.5015, 0.5745], ["C", 0.9992, 0.8343, 0.5747], ["C", 0.9999, 0.336, 0.5734], ["Si", 0.1665, 0.6672, 0.534], ["Si", 0.3338, 0.0008, 0.5347], ["Si", 0.1667, 0.1671, 0.5348], ["Si", 0.332, 0.4992, 0.5347], ["Si", 0.4998, 0.8333, 0.535], ["Si", 0.4994, 0.3335, 0.5344], ["Si", 0.6674, 0.6676, 0.5341], ["Si", 0.8331, 0.001, 0.5339], ["Si", 0.6666, 0.1672, 0.5332], ["Si", 0.8335, 0.5002, 0.534], ["Si", 0.9998, 0.8333, 0.5343], ["Si", 0.0001, 0.3336, 0.5336], ["C", 0.1667, 0.5, 0.5208], ["C", 0.3333, 0.8333, 0.5208], ["C", 0.1667, 1.0, 0.5208], ["C", 0.3333, 0.3333, 0.5208], ["C", 0.5, 0.6667, 0.5208], ["C", 0.5, 0.1667, 0.5208], ["C", 0.6667, 0.5, 0.5208], ["C", 0.8333, 0.8333, 0.5208], ["C", 0.6667, 1.0, 0.5208], ["C", 0.8333, 0.3333, 0.5208], ["C", 0.0, 0.6667, 0.5208], ["C", 0.0, 0.1667, 0.5208], ["Si", 0.1667, 0.5, 0.4802], ["Si", 0.3333, 0.8333, 0.4802], ["Si", 0.1667, 1.0, 0.4802], ["Si", 0.3333, 0.3333, 0.4802], ["Si", 0.5, 0.6667, 0.4802], ["Si", 0.5, 0.1667, 0.4802], ["Si", 0.6667, 0.5, 0.4802], ["Si", 0.8333, 0.8333, 0.4802], ["Si", 0.6667, 1.0, 0.4802], ["Si", 0.8333, 0.3333, 0.4802], ["Si", 0.0, 0.6667, 0.4802], ["Si", 0.0, 0.1667, 0.4802], ["C", 0.1667, 0.6667, 0.4666], ["C", 0.3333, 0.0, 0.4666], ["C", 0.1667, 0.1667, 0.4666], ["C", 0.3333, 0.5, 0.4666], ["C", 0.5, 0.8333, 0.4666], ["C", 0.5, 0.3333, 0.4666], ["C", 0.6667, 0.6667, 0.4666], ["C", 0.8333, 0.0, 0.4666], ["C", 0.6667, 0.1667, 0.4666], ["C", 0.8333, 0.5, 0.4666], ["C", 0.0, 0.8333, 0.4666], ["C", 0.0, 0.3333, 0.4666], ["Si", 0.1667, 0.6667, 0.4261], ["Si", 0.3333, 0.0, 0.4261], ["Si", 0.1667, 0.1667, 0.4261], ["Si", 0.3333, 0.5, 0.4261], ["Si", 0.5, 0.8333, 0.4261], ["Si", 0.5, 0.3333, 0.4261], ["Si", 0.6667, 0.6667, 0.4261], ["Si", 0.8333, 0.0, 0.4261], ["Si", 0.6667, 0.1667, 0.4261], ["Si", 0.8333, 0.5, 0.4261], ["Si", 0.0, 0.8333, 0.4261], ["Si", 0.0, 0.3333, 0.4261], ["C", 1.0, 0.5, 0.4127], ["C", 0.1667, 0.8333, 0.4127], ["C", 0.0, 0.0, 0.4127], ["C", 0.1667, 0.3333, 0.4127], ["C", 0.3333, 0.6667, 0.4127], ["C", 0.3333, 0.1667, 0.4127], ["C", 0.5, 0.5, 0.4127], ["C", 0.6667, 0.8333, 0.4127], ["C", 0.5, 1.0, 0.4127], ["C", 0.6667, 0.3333, 0.4127], ["C", 0.8333, 0.6667, 0.4127], ["C", 0.8333, 0.1667, 0.4127], ["Si", 1.0, 0.5, 0.3721], ["Si", 0.1667, 0.8333, 0.3721], ["Si", 0.0, 0.0, 0.3721], ["Si", 0.1667, 0.3333, 0.3721], ["Si", 0.3333, 0.6667, 0.3721], ["Si", 0.3333, 0.1667, 0.3721], ["Si", 0.5, 0.5, 0.3721], ["Si", 0.6667, 0.8333, 0.3721], ["Si", 0.5, 1.0, 0.3721], ["Si", 0.6667, 0.3333, 0.3721], ["Si", 0.8333, 0.6667, 0.3721], ["Si", 0.8333, 0.1667, 0.3721], ["C", 0.1667, 0.6667, 0.3585], ["C", 0.3333, 0.0, 0.3585], ["C", 0.1667, 0.1667, 0.3585], ["C", 0.3333, 0.5, 0.3585], ["C", 0.5, 0.8333, 0.3585], ["C", 0.5, 0.3333, 0.3585], ["C", 0.6667, 0.6667, 0.3585], ["C", 0.8333, 0.0, 0.3585], ["C", 0.6667, 0.1667, 0.3585], ["C", 0.8333, 0.5, 0.3585], ["C", 0.0, 0.8333, 0.3585], ["C", 0.0, 0.3333, 0.3585], ["H", 0.1667, 0.6667, 0.3356], ["H", 0.3333, 0.0, 0.3356], ["H", 0.1667, 0.1667, 0.3356], ["H", 0.3333, 0.5, 0.3356], ["H", 0.5, 0.8333, 0.3356], ["H", 0.5, 0.3333, 0.3356], ["H", 0.6667, 0.6667, 0.3356], ["H", 0.8333, 0.0, 0.3356], ["H", 0.6667, 0.1667, 0.3356], ["H", 0.8333, 0.5, 0.3356], ["H", 0.0, 0.8333, 0.3356], ["H", 0.0, 0.3333, 0.3356], ["Si", 0.9979, 0.4952, 0.0002], ["Si", 0.1712, 0.8367, 0.9962], ["Si", 0.0001, 0.0042, 0.0012], ["Si", 0.1664, 0.3376, 0.9993], ["Si", 0.337, 0.6686, 0.0009], ["Si", 0.3292, 0.1682, 0.9985], ["Si", 0.5003, 0.5058, 0.0008], ["Si", 0.6639, 0.8318, 0.9996], ["Si", 0.4978, 0.0025, 0.9993], ["Si", 0.6637, 0.3362, 0.999], ["Si", 0.8398, 0.6707, 0.9992], ["Si", 0.8312, 0.1666, 0.9996], ["C", 0.1674, 0.6666, 0.0119], ["C", 0.3321, 0.0021, 0.013], ["C", 0.1663, 0.1714, 0.0136], ["C", 0.3336, 0.5018, 0.0138], ["C", 0.5005, 0.8361, 0.0136], ["C", 0.4991, 0.3372, 0.0124], ["C", 0.6704, 0.6688, 0.0132], ["C", 0.829, 0.9991, 0.0131], ["C", 0.6658, 0.1703, 0.0125], ["C", 0.8326, 0.5008, 0.0129], ["C", 0.0038, 0.8362, 0.0126], ["C", 0.9986, 0.3315, 0.014], ["Si", 0.167, 0.6672, 0.0534], ["Si", 0.3324, 1.0, 0.0533], ["Si", 0.1669, 0.1676, 0.0539], ["Si", 0.333, 0.4999, 0.0543], ["Si", 0.5001, 0.8341, 0.0541], ["Si", 0.4999, 0.3339, 0.0536], ["Si", 0.6679, 0.6672, 0.054], ["Si", 0.8321, 0.9996, 0.0539], ["Si", 0.6664, 0.1676, 0.0536], ["Si", 0.8329, 0.5, 0.0538], ["Si", 0.0013, 0.8338, 0.0535], ["Si", 0.9998, 0.3328, 0.0541], ["C", 0.1667, 0.5, 0.0674], ["C", 0.3333, 0.8333, 0.0674], ["C", 0.1667, 1.0, 0.0674], ["C", 0.3333, 0.3333, 0.0674], ["C", 0.5, 0.6667, 0.0674], ["C", 0.5, 0.1667, 0.0674], ["C", 0.6667, 0.5, 0.0674], ["C", 0.8333, 0.8333, 0.0674], ["C", 0.6667, 1.0, 0.0674], ["C", 0.8333, 0.3333, 0.0674], ["C", 0.0, 0.6667, 0.0674], ["C", 0.0, 0.1667, 0.0674], ["Si", 0.1667, 0.5, 0.1081], ["Si", 0.3333, 0.8333, 0.1081], ["Si", 0.1667, 1.0, 0.1081], ["Si", 0.3333, 0.3333, 0.1081], ["Si", 0.5, 0.6667, 0.1081], ["Si", 0.5, 0.1667, 0.1081], ["Si", 0.6667, 0.5, 0.1081], ["Si", 0.8333, 0.8333, 0.1081], ["Si", 0.6667, 1.0, 0.1081], ["Si", 0.8333, 0.3333, 0.1081], ["Si", 0.0, 0.6667, 0.1081], ["Si", 0.0, 0.1667, 0.1081], ["C", 0.1667, 0.6667, 0.1216], ["C", 0.3333, 0.0, 0.1216], ["C", 0.1667, 0.1667, 0.1216], ["C", 0.3333, 0.5, 0.1216], ["C", 0.5, 0.8333, 0.1216], ["C", 0.5, 0.3333, 0.1216], ["C", 0.6667, 0.6667, 0.1216], ["C", 0.8333, 0.0, 0.1216], ["C", 0.6667, 0.1667, 0.1216], ["C", 0.8333, 0.5, 0.1216], ["C", 0.0, 0.8333, 0.1216], ["C", 0.0, 0.3333, 0.1216], ["Si", 0.1667, 0.6667, 0.1622], ["Si", 0.3333, 0.0, 0.1622], ["Si", 0.1667, 0.1667, 0.1622], ["Si", 0.3333, 0.5, 0.1622], ["Si", 0.5, 0.8333, 0.1622], ["Si", 0.5, 0.3333, 0.1622], ["Si", 0.6667, 0.6667, 0.1622], ["Si", 0.8333, 0.0, 0.1622], ["Si", 0.6667, 0.1667, 0.1622], ["Si", 0.8333, 0.5, 0.1622], ["Si", 0.0, 0.8333, 0.1622], ["Si", 0.0, 0.3333, 0.1622], ["C", 1.0, 0.5, 0.1756], ["C", 0.1667, 0.8333, 0.1756], ["C", 0.0, 0.0, 0.1756], ["C", 0.1667, 0.3333, 0.1756], ["C", 0.3333, 0.6667, 0.1756], ["C", 0.3333, 0.1667, 0.1756], ["C", 0.5, 0.5, 0.1756], ["C", 0.6667, 0.8333, 0.1756], ["C", 0.5, 1.0, 0.1756], ["C", 0.6667, 0.3333, 0.1756], ["C", 0.8333, 0.6667, 0.1756], ["C", 0.8333, 0.1667, 0.1756], ["Si", 1.0, 0.5, 0.2162], ["Si", 0.1667, 0.8333, 0.2162], ["Si", 0.0, 0.0, 0.2162], ["Si", 0.1667, 0.3333, 0.2162], ["Si", 0.3333, 0.6667, 0.2162], ["Si", 0.3333, 0.1667, 0.2162], ["Si", 0.5, 0.5, 0.2162], ["Si", 0.6667, 0.8333, 0.2162], ["Si", 0.5, 1.0, 0.2162], ["Si", 0.6667, 0.3333, 0.2162], ["Si", 0.8333, 0.6667, 0.2162], ["Si", 0.8333, 0.1667, 0.2162], ["C", 0.1667, 0.6667, 0.2297], ["C", 0.3333, 0.0, 0.2297], ["C", 0.1667, 0.1667, 0.2297], ["C", 0.3333, 0.5, 0.2297], ["C", 0.5, 0.8333, 0.2297], ["C", 0.5, 0.3333, 0.2297], ["C", 0.6667, 0.6667, 0.2297], ["C", 0.8333, 0.0, 0.2297], ["C", 0.6667, 0.1667, 0.2297], ["C", 0.8333, 0.5, 0.2297], ["C", 0.0, 0.8333, 0.2297], ["C", 0.0, 0.3333, 0.2297], ["H", 0.1667, 0.6667, 0.2527], ["H", 0.3333, 0.0, 0.2527], ["H", 0.1667, 0.1667, 0.2527], ["H", 0.3333, 0.5, 0.2527], ["H", 0.5, 0.8333, 0.2527], ["H", 0.5, 0.3333, 0.2527], ["H", 0.6667, 0.6667, 0.2527], ["H", 0.8333, 0.0, 0.2527], ["H", 0.6667, 0.1667, 0.2527], ["H", 0.8333, 0.5, 0.2527], ["H", 0.0, 0.8333, 0.2527], ["H", 0.0, 0.3333, 0.2527], ["B", 0.6802, 0.2025, 0.6337], ["N", 0.0989, 0.3061, 0.6256], ["Mg", 0.698, 0.2548, 0.8449], ["O", 0.4365, 0.2296, 0.7606], ["O", 0.9094, 0.3186, 0.84], ["Mg", 0.3503, 0.8297, 0.9406], ["N", 0.4304, 0.7882, 0.8532], ["O", 0.4932, 0.0012, 0.9645], ["B", 0.0826, 0.4224, 0.7234], ["O", 0.0761, 0.2974, 0.8068], ["Mg", 0.8171, 0.3187, 0.9454], ["Mg", 0.8487, 0.7275, 0.8877], ["N", 0.3036, 0.2753, 0.8424], ["Mg", 0.6264, 0.9539, 0.8401], ["Mg", 0.5745, 0.3291, 0.7923], ["Mg", 0.0337, 0.6358, 0.9424], ["Mg", 0.8467, 0.5983, 0.8311], ["O", 0.7258, 0.2964, 0.7785], ["N", 0.3536, 0.903, 0.6794], ["N", 0.5104, 0.6087, 0.8714], ["O", 0.5432, 0.0565, 0.6232], ["O", 0.6198, 0.1754, 0.7132], ["Mg", 0.9844, 0.7024, 0.6497], ["Mg", 0.3438, 0.0081, 0.642], ["O", 0.4322, 0.5887, 0.7738], ["B", 0.3675, 0.6111, 0.7977], ["O", 0.2758, 0.3569, 0.9109], ["Mg", 0.4324, 0.5877, 0.6514], ["O", 0.9636, 0.9961, 0.8124], ["O", 0.4807, 0.6607, 0.9232], ["B", 0.2901, 0.1578, 0.7577], ["O", 0.0963, 0.8152, 0.6856], ["B", 0.1483, 0.2801, 0.6526], ["N", 0.02, 0.4936, 0.6252], ["O", 0.9657, 0.1296, 0.9067], ["Mg", 0.0135, 0.8711, 0.9465], ["Mg", 0.4518, 0.1339, 0.9415], ["O", 0.3478, 0.2521, 0.6971], ["O", 0.1949, 0.6466, 0.9149], ["O", 0.6686, 0.2127, 0.664], ["B", 0.1264, 0.6194, 0.804], ["O", 0.0201, 0.6333, 0.8101], ["O", 0.9955, 0.0119, 0.9665], ["O", 0.6088, 0.9837, 0.685], ["O", 0.4404, 0.612, 0.8227], ["O", 0.9796, 0.912, 0.9075], ["O", 0.3313, 0.1641, 0.6245], ["O", 0.7825, 0.4583, 0.8651], ["N", 0.193, 0.7824, 0.8712], ["O", 0.5222, 0.4877, 0.6776], ["B", 0.3913, 0.3678, 0.6796], ["B", 0.8261, 0.6291, 0.7014], ["Mg", 0.675, 0.8391, 0.6911], ["N", 0.8518, 0.9288, 0.6677], ["O", 0.9679, 0.9819, 0.6219], ["B", 0.4552, 0.6672, 0.8519], ["O", 0.9861, 0.0311, 0.7121], ["O", 0.2038, 0.2126, 0.767], ["B", 0.0178, 0.0446, 0.8971], ["O", 0.8577, 0.3634, 0.9047], ["Mg", 0.5152, 0.4483, 0.8463], ["B", 0.2066, 0.7922, 0.6785], ["Mg", 0.1519, 0.1533, 0.808], ["O", 0.3297, 0.1756, 0.9643], ["O", 0.1534, 0.6517, 0.6647], ["Mg", 0.0041, 0.1717, 0.9473], ["B", 0.1184, 0.6828, 0.8947], ["B", 0.553, 0.63, 0.901], ["O", 0.4601, 0.7354, 0.6813], ["Mg", 0.1176, 0.9091, 0.852], ["O", 0.9831, 0.4748, 0.9653], ["O", 0.5059, 0.5367, 0.9646], ["B", 0.9732, 0.334, 0.6276], ["B", 0.8639, 0.8794, 0.8288], ["Mg", 0.1903, 0.3968, 0.7735], ["B", 0.0241, 0.3064, 0.8327], ["O", 0.0876, 0.2843, 0.8584], ["O", 0.8356, 0.1697, 0.9643], ["B", 0.3157, 0.7894, 0.8628], ["O", 0.6352, 0.8017, 0.9642], ["O", 0.6676, 0.6131, 0.9093], ["Mg", 0.4213, 0.6018, 0.7308], ["B", 0.464, 0.8672, 0.6812], ["N", 0.8968, 0.7947, 0.8468], ["B", 0.7248, 0.1713, 0.7872], ["N", 0.2098, 0.4321, 0.7279], ["O", 0.1628, 0.3485, 0.9642], ["O", 0.4632, 0.9914, 0.9102], ["N", 0.9641, 0.6276, 0.8999], ["O", 0.2976, 0.6441, 0.6253], ["Mg", 0.2568, 0.5046, 0.9338], ["B", 0.359, 0.3047, 0.9117], ["Mg", 0.8959, 0.23, 0.8814], ["O", 0.4472, 0.2593, 0.9094], ["Mg", 0.6665, 0.5221, 0.9454], ["O", 0.7674, 0.7898, 0.7669], ["Mg", 0.7792, 0.2635, 0.7403], ["O", 0.6258, 0.7218, 0.7248], ["B", 0.5114, 0.6755, 0.9542], ["O", 0.2879, 0.3793, 0.6614], ["N", 0.8458, 0.7038, 0.7252], ["N", 0.8261, 0.2148, 0.6234], ["O", 0.6664, 0.1042, 0.8122], ["O", 0.7828, 0.1185, 0.7667], ["O", 0.5166, 0.5212, 0.6223], ["Mg", 0.1668, 0.2172, 0.7178], ["B", 0.9629, 0.0415, 0.6833], ["Mg", 0.8177, 0.9768, 0.7847], ["O", 0.0655, 0.184, 0.6735], ["O", 0.5098, 0.2461, 0.8328], ["O", 0.7202, 0.854, 0.8214], ["O", 0.6594, 0.3411, 0.9623], ["N", 0.1707, 0.829, 0.9596], ["O", 0.1661, 0.8331, 0.6236], ["B", 0.8408, 0.9232, 0.6376], ["O", 0.1227, 0.0933, 0.8747], ["B", 0.1616, 0.6009, 0.6381], ["O", 0.3664, 0.6689, 0.9646], ["Mg", 0.6286, 0.6699, 0.7977], ["Mg", 0.4282, 0.1491, 0.7195], ["B", 0.3602, 0.1796, 0.8348], ["Mg", 0.0496, 0.8895, 0.7205], ["B", 0.7442, 0.7366, 0.7399], ["O", 0.6536, 0.5157, 0.8119], ["Mg", 0.6582, 0.4889, 0.6461], ["O", 0.263, 0.0466, 0.8242], ["B", 0.6349, 0.1273, 0.6872], ["B", 0.866, 0.4804, 0.8895], ["O", 0.9549, 0.3991, 0.7205], ["N", 0.2328, 0.6024, 0.7938], ["O", 0.8504, 0.6705, 0.9632], ["O", 0.8267, 0.6521, 0.623], ["B", 0.1794, 0.2267, 0.8597], ["O", 0.6649, 0.3253, 0.6219], ["O", 0.7041, 0.8525, 0.6239], ["N", 0.6748, 0.0928, 0.8736], ["O", 0.8174, 0.5679, 0.6775], ["B", 0.5688, 0.0393, 0.8925], ["O", 0.2308, 0.0431, 0.7383]]}, "structure_after_r2scan": {"lattice_angstrom": [[9.228, 5.328, 0.0], [-9.228, 5.328, 0.0], [0.0, 0.0, 46.583]], "sites_fractional": [["Si", 0.0012, 0.5009, 0.5873], ["Si", 0.1666, 0.8358, 0.5888], ["Si", 0.9953, 0.998, 0.5874], ["Si", 0.1582, 0.3281, 0.5896], ["Si", 0.3277, 0.6633, 0.5884], ["Si", 0.3327, 0.1686, 0.5903], ["Si", 0.5025, 0.5036, 0.5881], ["Si", 0.6731, 0.836, 0.5885], ["Si", 0.5083, 0.0098, 0.5884], ["Si", 0.6654, 0.3339, 0.5867], ["Si", 0.8327, 0.6654, 0.5885], ["Si", 0.8314, 0.1717, 0.5872], ["C", 0.1665, 0.669, 0.5748], ["C", 0.3357, 0.0018, 0.5759], ["C", 0.165, 0.1659, 0.576], ["C", 0.3301, 0.4979, 0.5762], ["C", 0.5002, 0.8335, 0.5779], ["C", 0.4987, 0.3349, 0.575], ["C", 0.6686, 0.6692, 0.5744], ["C", 0.8323, 0.004, 0.5742], ["C", 0.6672, 0.1696, 0.5729], ["C", 0.834, 0.5001, 0.5747], ["C", 0.9997, 0.8331, 0.5749], ["C", 0.0001, 0.3347, 0.5735], ["Si", 0.1664, 0.6669, 0.5342], ["Si", 0.3338, 0.0005, 0.5348], ["Si", 0.1665, 0.1668, 0.5348], ["Si", 0.3321, 0.4989, 0.5348], ["Si", 0.4999, 0.8331, 0.535], ["Si", 0.4994, 0.3333, 0.5345], ["Si", 0.6675, 0.6673, 0.5342], ["Si", 0.8331, 0.0009, 0.534], ["Si", 0.6667, 0.1671, 0.5333], ["Si", 0.8336, 0.4999, 0.5341], ["Si", 0.9999, 0.833, 0.5344], ["Si", 0.0001, 0.3333, 0.5337], ["C", 0.1667, 0.5, 0.5208], ["C", 0.3333, 0.8333, 0.5208], ["C", 0.1667, 1.0, 0.5208], ["C", 0.3333, 0.3333, 0.5208], ["C", 0.5, 0.6667, 0.5208], ["C", 0.5, 0.1667, 0.5208], ["C", 0.6667, 0.5, 0.5208], ["C", 0.8333, 0.8333, 0.5208], ["C", 0.6667, 1.0, 0.5208], ["C", 0.8333, 0.3333, 0.5208], ["C", 0.0, 0.6667, 0.5208], ["C", 0.0, 0.1667, 0.5208], ["Si", 0.1667, 0.5, 0.4802], ["Si", 0.3333, 0.8333, 0.4802], ["Si", 0.1667, 1.0, 0.4802], ["Si", 0.3333, 0.3333, 0.4802], ["Si", 0.5, 0.6667, 0.4802], ["Si", 0.5, 0.1667, 0.4802], ["Si", 0.6667, 0.5, 0.4802], ["Si", 0.8333, 0.8333, 0.4802], ["Si", 0.6667, 1.0, 0.4802], ["Si", 0.8333, 0.3333, 0.4802], ["Si", 0.0, 0.6667, 0.4802], ["Si", 0.0, 0.1667, 0.4802], ["C", 0.1667, 0.6667, 0.4666], ["C", 0.3333, 0.0, 0.4666], ["C", 0.1667, 0.1667, 0.4666], ["C", 0.3333, 0.5, 0.4666], ["C", 0.5, 0.8333, 0.4666], ["C", 0.5, 0.3333, 0.4666], ["C", 0.6667, 0.6667, 0.4666], ["C", 0.8333, 0.0, 0.4666], ["C", 0.6667, 0.1667, 0.4666], ["C", 0.8333, 0.5, 0.4666], ["C", 0.0, 0.8333, 0.4666], ["C", 0.0, 0.3333, 0.4666], ["Si", 0.1667, 0.6667, 0.4261], ["Si", 0.3333, 0.0, 0.4261], ["Si", 0.1667, 0.1667, 0.4261], ["Si", 0.3333, 0.5, 0.4261], ["Si", 0.5, 0.8333, 0.4261], ["Si", 0.5, 0.3333, 0.4261], ["Si", 0.6667, 0.6667, 0.4261], ["Si", 0.8333, 0.0, 0.4261], ["Si", 0.6667, 0.1667, 0.4261], ["Si", 0.8333, 0.5, 0.4261], ["Si", 0.0, 0.8333, 0.4261], ["Si", 0.0, 0.3333, 0.4261], ["C", 1.0, 0.5, 0.4127], ["C", 0.1667, 0.8333, 0.4127], ["C", 0.0, 0.0, 0.4127], ["C", 0.1667, 0.3333, 0.4127], ["C", 0.3333, 0.6667, 0.4127], ["C", 0.3333, 0.1667, 0.4127], ["C", 0.5, 0.5, 0.4127], ["C", 0.6667, 0.8333, 0.4127], ["C", 0.5, 1.0, 0.4127], ["C", 0.6667, 0.3333, 0.4127], ["C", 0.8333, 0.6667, 0.4127], ["C", 0.8333, 0.1667, 0.4127], ["Si", 1.0, 0.5, 0.3721], ["Si", 0.1667, 0.8333, 0.3721], ["Si", 0.0, 0.0, 0.3721], ["Si", 0.1667, 0.3333, 0.3721], ["Si", 0.3333, 0.6667, 0.3721], ["Si", 0.3333, 0.1667, 0.3721], ["Si", 0.5, 0.5, 0.3721], ["Si", 0.6667, 0.8333, 0.3721], ["Si", 0.5, 1.0, 0.3721], ["Si", 0.6667, 0.3333, 0.3721], ["Si", 0.8333, 0.6667, 0.3721], ["Si", 0.8333, 0.1667, 0.3721], ["C", 0.1667, 0.6667, 0.3585], ["C", 0.3333, 0.0, 0.3585], ["C", 0.1667, 0.1667, 0.3585], ["C", 0.3333, 0.5, 0.3585], ["C", 0.5, 0.8333, 0.3585], ["C", 0.5, 0.3333, 0.3585], ["C", 0.6667, 0.6667, 0.3585], ["C", 0.8333, 0.0, 0.3585], ["C", 0.6667, 0.1667, 0.3585], ["C", 0.8333, 0.5, 0.3585], ["C", 0.0, 0.8333, 0.3585], ["C", 0.0, 0.3333, 0.3585], ["H", 0.1667, 0.6667, 0.3356], ["H", 0.3333, 0.0, 0.3356], ["H", 0.1667, 0.1667, 0.3356], ["H", 0.3333, 0.5, 0.3356], ["H", 0.5, 0.8333, 0.3356], ["H", 0.5, 0.3333, 0.3356], ["H", 0.6667, 0.6667, 0.3356], ["H", 0.8333, 0.0, 0.3356], ["H", 0.6667, 0.1667, 0.3356], ["H", 0.8333, 0.5, 0.3356], ["H", 0.0, 0.8333, 0.3356], ["H", 0.0, 0.3333, 0.3356], ["Si", 0.9977, 0.4922, 0.0009], ["Si", 0.1694, 0.8321, 0.9969], ["Si", 0.9998, 0.0005, 0.0016], ["Si", 0.166, 0.3347, 0.9999], ["Si", 0.3373, 0.6659, 0.001], ["Si", 0.3293, 0.1647, 0.9986], ["Si", 0.4999, 0.5023, 0.0012], ["Si", 0.6636, 0.8287, 0.9998], ["Si", 0.4981, 0.9991, 0.9999], ["Si", 0.6651, 0.3317, 0.9999], ["Si", 0.8365, 0.665, 0.9997], ["Si", 0.8327, 0.1628, 0.0001], ["C", 0.1674, 0.6634, 0.0122], ["C", 0.3319, 0.9991, 0.0131], ["C", 0.1666, 0.1683, 0.0136], ["C", 0.3335, 0.4992, 0.014], ["C", 0.5005, 0.8334, 0.0138], ["C", 0.4992, 0.3338, 0.0125], ["C", 0.6693, 0.6658, 0.0136], ["C", 0.8293, 0.9957, 0.0134], ["C", 0.6665, 0.1661, 0.0129], ["C", 0.8324, 0.4975, 0.0135], ["C", 0.0018, 0.8323, 0.0128], ["C", 0.9986, 0.3289, 0.0144], ["Si", 0.1672, 0.6665, 0.0534], ["Si", 0.3323, 0.9994, 0.0534], ["Si", 0.167, 0.1671, 0.0539], ["Si", 0.3329, 0.4995, 0.0543], ["Si", 0.5, 0.8336, 0.0541], ["Si", 0.4999, 0.3334, 0.0536], ["Si", 0.6677, 0.6668, 0.0541], ["Si", 0.8319, 0.9989, 0.054], ["Si", 0.6666, 0.1668, 0.0537], ["Si", 0.8328, 0.4994, 0.054], ["Si", 0.0008, 0.833, 0.0535], ["Si", 0.9997, 0.3322, 0.0543], ["C", 0.1667, 0.5, 0.0674], ["C", 0.3333, 0.8333, 0.0674], ["C", 0.1667, 1.0, 0.0674], ["C", 0.3333, 0.3333, 0.0674], ["C", 0.5, 0.6667, 0.0674], ["C", 0.5, 0.1667, 0.0674], ["C", 0.6667, 0.5, 0.0674], ["C", 0.8333, 0.8333, 0.0674], ["C", 0.6667, 1.0, 0.0674], ["C", 0.8333, 0.3333, 0.0674], ["C", 0.0, 0.6667, 0.0674], ["C", 0.0, 0.1667, 0.0674], ["Si", 0.1667, 0.5, 0.1081], ["Si", 0.3333, 0.8333, 0.1081], ["Si", 0.1667, 1.0, 0.1081], ["Si", 0.3333, 0.3333, 0.1081], ["Si", 0.5, 0.6667, 0.1081], ["Si", 0.5, 0.1667, 0.1081], ["Si", 0.6667, 0.5, 0.1081], ["Si", 0.8333, 0.8333, 0.1081], ["Si", 0.6667, 1.0, 0.1081], ["Si", 0.8333, 0.3333, 0.1081], ["Si", 0.0, 0.6667, 0.1081], ["Si", 0.0, 0.1667, 0.1081], ["C", 0.1667, 0.6667, 0.1216], ["C", 0.3333, 0.0, 0.1216], ["C", 0.1667, 0.1667, 0.1216], ["C", 0.3333, 0.5, 0.1216], ["C", 0.5, 0.8333, 0.1216], ["C", 0.5, 0.3333, 0.1216], ["C", 0.6667, 0.6667, 0.1216], ["C", 0.8333, 0.0, 0.1216], ["C", 0.6667, 0.1667, 0.1216], ["C", 0.8333, 0.5, 0.1216], ["C", 0.0, 0.8333, 0.1216], ["C", 0.0, 0.3333, 0.1216], ["Si", 0.1667, 0.6667, 0.1622], ["Si", 0.3333, 0.0, 0.1622], ["Si", 0.1667, 0.1667, 0.1622], ["Si", 0.3333, 0.5, 0.1622], ["Si", 0.5, 0.8333, 0.1622], ["Si", 0.5, 0.3333, 0.1622], ["Si", 0.6667, 0.6667, 0.1622], ["Si", 0.8333, 0.0, 0.1622], ["Si", 0.6667, 0.1667, 0.1622], ["Si", 0.8333, 0.5, 0.1622], ["Si", 0.0, 0.8333, 0.1622], ["Si", 0.0, 0.3333, 0.1622], ["C", 1.0, 0.5, 0.1756], ["C", 0.1667, 0.8333, 0.1756], ["C", 0.0, 0.0, 0.1756], ["C", 0.1667, 0.3333, 0.1756], ["C", 0.3333, 0.6667, 0.1756], ["C", 0.3333, 0.1667, 0.1756], ["C", 0.5, 0.5, 0.1756], ["C", 0.6667, 0.8333, 0.1756], ["C", 0.5, 1.0, 0.1756], ["C", 0.6667, 0.3333, 0.1756], ["C", 0.8333, 0.6667, 0.1756], ["C", 0.8333, 0.1667, 0.1756], ["Si", 1.0, 0.5, 0.2162], ["Si", 0.1667, 0.8333, 0.2162], ["Si", 0.0, 0.0, 0.2162], ["Si", 0.1667, 0.3333, 0.2162], ["Si", 0.3333, 0.6667, 0.2162], ["Si", 0.3333, 0.1667, 0.2162], ["Si", 0.5, 0.5, 0.2162], ["Si", 0.6667, 0.8333, 0.2162], ["Si", 0.5, 1.0, 0.2162], ["Si", 0.6667, 0.3333, 0.2162], ["Si", 0.8333, 0.6667, 0.2162], ["Si", 0.8333, 0.1667, 0.2162], ["C", 0.1667, 0.6667, 0.2297], ["C", 0.3333, 0.0, 0.2297], ["C", 0.1667, 0.1667, 0.2297], ["C", 0.3333, 0.5, 0.2297], ["C", 0.5, 0.8333, 0.2297], ["C", 0.5, 0.3333, 0.2297], ["C", 0.6667, 0.6667, 0.2297], ["C", 0.8333, 0.0, 0.2297], ["C", 0.6667, 0.1667, 0.2297], ["C", 0.8333, 0.5, 0.2297], ["C", 0.0, 0.8333, 0.2297], ["C", 0.0, 0.3333, 0.2297], ["H", 0.1667, 0.6667, 0.2527], ["H", 0.3333, 0.0, 0.2527], ["H", 0.1667, 0.1667, 0.2527], ["H", 0.3333, 0.5, 0.2527], ["H", 0.5, 0.8333, 0.2527], ["H", 0.5, 0.3333, 0.2527], ["H", 0.6667, 0.6667, 0.2527], ["H", 0.8333, 0.0, 0.2527], ["H", 0.6667, 0.1667, 0.2527], ["H", 0.8333, 0.5, 0.2527], ["H", 0.0, 0.8333, 0.2527], ["H", 0.0, 0.3333, 0.2527], ["B", 0.6815, 0.2009, 0.6338], ["N", 0.0992, 0.304, 0.6262], ["Mg", 0.7056, 0.2223, 0.8435], ["O", 0.4439, 0.2014, 0.7587], ["O", 0.9168, 0.2864, 0.8418], ["Mg", 0.3479, 0.833, 0.9416], ["N", 0.4266, 0.7514, 0.8546], ["O", 0.4944, 0.9987, 0.9651], ["B", 0.0888, 0.396, 0.7244], ["O", 0.0834, 0.2662, 0.8085], ["Mg", 0.8232, 0.3119, 0.9464], ["Mg", 0.854, 0.7057, 0.8882], ["N", 0.3186, 0.2467, 0.8448], ["Mg", 0.624, 0.9164, 0.8419], ["Mg", 0.5732, 0.2973, 0.7923], ["Mg", 0.0338, 0.6289, 0.9429], ["Mg", 0.8521, 0.5666, 0.8316], ["O", 0.7262, 0.2615, 0.7809], ["N", 0.3587, 0.9032, 0.6804], ["N", 0.5117, 0.5778, 0.8727], ["O", 0.5426, 0.0542, 0.6234], ["O", 0.6267, 0.1633, 0.7134], ["Mg", 0.9865, 0.7013, 0.6499], ["Mg", 0.3459, 0.0084, 0.642], ["O", 0.4333, 0.5441, 0.7753], ["B", 0.3678, 0.5717, 0.7986], ["O", 0.2721, 0.3406, 0.9134], ["Mg", 0.4268, 0.5789, 0.651], ["O", 0.9606, 0.9682, 0.8141], ["O", 0.4823, 0.6507, 0.9232], ["B", 0.2976, 0.137, 0.757], ["O", 0.0999, 0.8125, 0.6857], ["B", 0.1481, 0.2687, 0.6522], ["N", 0.0234, 0.4923, 0.6255], ["O", 0.9698, 0.1033, 0.9073], ["Mg", 0.0027, 0.8561, 0.9485], ["Mg", 0.4761, 0.1498, 0.9439], ["O", 0.3568, 0.2367, 0.6945], ["O", 0.1953, 0.6355, 0.9165], ["O", 0.6699, 0.2096, 0.6643], ["B", 0.1262, 0.5802, 0.8029], ["O", 0.0161, 0.5884, 0.8088], ["O", 0.9964, 0.0063, 0.9669], ["O", 0.6144, 0.9778, 0.6836], ["O", 0.4382, 0.575, 0.8239], ["O", 0.9866, 0.8873, 0.908], ["O", 0.3287, 0.1621, 0.6248], ["O", 0.7769, 0.4221, 0.8652], ["N", 0.1879, 0.7495, 0.8707], ["O", 0.5226, 0.4814, 0.678], ["B", 0.3945, 0.3567, 0.6786], ["B", 0.8224, 0.6169, 0.7018], ["Mg", 0.6703, 0.8242, 0.691], ["N", 0.8485, 0.9125, 0.6675], ["O", 0.9668, 0.9785, 0.6221], ["B", 0.4526, 0.6307, 0.8528], ["O", 0.9837, 0.016, 0.7116], ["O", 0.2164, 0.1868, 0.7702], ["B", 0.0249, 0.0202, 0.8979], ["O", 0.857, 0.3333, 0.9051], ["Mg", 0.5311, 0.4183, 0.8495], ["B", 0.2109, 0.7908, 0.6786], ["Mg", 0.1541, 0.1194, 0.8097], ["O", 0.3325, 0.1705, 0.9642], ["O", 0.159, 0.6505, 0.6651], ["Mg", 0.01, 0.1662, 0.9473], ["B", 0.1149, 0.6562, 0.8951], ["B", 0.5588, 0.6198, 0.9018], ["O", 0.4611, 0.7319, 0.6789], ["Mg", 0.1204, 0.8826, 0.853], ["O", 0.9821, 0.4701, 0.9661], ["O", 0.506, 0.532, 0.9651], ["B", 0.9743, 0.3328, 0.628], ["B", 0.8646, 0.8465, 0.8299], ["Mg", 0.1923, 0.3599, 0.7744], ["B", 0.0337, 0.2771, 0.8345], ["O", 0.1025, 0.2623, 0.8599], ["O", 0.8402, 0.1632, 0.9649], ["B", 0.31, 0.7531, 0.8629], ["O", 0.6362, 0.798, 0.9646], ["O", 0.6802, 0.6193, 0.911], ["Mg", 0.4239, 0.5647, 0.7335], ["B", 0.4688, 0.8642, 0.6798], ["N", 0.9023, 0.7633, 0.8471], ["B", 0.7347, 0.139, 0.7866], ["N", 0.2131, 0.3989, 0.7291], ["O", 0.1623, 0.3451, 0.9649], ["O", 0.4666, 0.0059, 0.9103], ["N", 0.9591, 0.5955, 0.8999], ["O", 0.2997, 0.6429, 0.6252], ["Mg", 0.2603, 0.501, 0.9351], ["B", 0.3767, 0.319, 0.9167], ["Mg", 0.896, 0.1992, 0.8823], ["O", 0.4918, 0.3108, 0.9164], ["Mg", 0.6584, 0.5045, 0.9448], ["O", 0.7579, 0.7668, 0.7684], ["Mg", 0.7834, 0.2448, 0.7411], ["O", 0.6214, 0.7081, 0.7255], ["B", 0.5139, 0.6718, 0.9544], ["O", 0.2872, 0.3693, 0.6618], ["N", 0.8406, 0.6871, 0.7264], ["N", 0.8269, 0.2151, 0.6237], ["O", 0.6866, 0.0596, 0.811], ["O", 0.7961, 0.0974, 0.7648], ["O", 0.5163, 0.5172, 0.6226], ["Mg", 0.1737, 0.1928, 0.7148], ["B", 0.9609, 0.0254, 0.6828], ["Mg", 0.8063, 0.9521, 0.7887], ["O", 0.0686, 0.1671, 0.6728], ["O", 0.5151, 0.2051, 0.832], ["O", 0.7179, 0.8152, 0.824], ["O", 0.6624, 0.331, 0.9632], ["N", 0.1658, 0.8208, 0.9604], ["O", 0.1679, 0.8314, 0.6241], ["B", 0.8384, 0.9144, 0.6374], ["O", 0.1329, 0.0687, 0.8762], ["B", 0.1645, 0.5999, 0.6381], ["O", 0.3686, 0.6672, 0.9647], ["Mg", 0.6289, 0.6353, 0.7995], ["Mg", 0.4243, 0.1177, 0.7161], ["B", 0.367, 0.1472, 0.8353], ["Mg", 0.0432, 0.8734, 0.7209], ["B", 0.7389, 0.721, 0.741], ["O", 0.6571, 0.4823, 0.8131], ["Mg", 0.6609, 0.4885, 0.6458], ["O", 0.2633, 0.0158, 0.8248], ["B", 0.6417, 0.1209, 0.6868], ["B", 0.8627, 0.4483, 0.8896], ["O", 0.9633, 0.3797, 0.7221], ["N", 0.2362, 0.5675, 0.7934], ["O", 0.8429, 0.6585, 0.9639], ["O", 0.8287, 0.6515, 0.6233], ["B", 0.1927, 0.2028, 0.8614], ["O", 0.6636, 0.323, 0.6224], ["O", 0.7022, 0.8485, 0.6238], ["N", 0.6727, 0.063, 0.8737], ["O", 0.8191, 0.5616, 0.6775], ["B", 0.5685, 0.0313, 0.8925], ["O", 0.23, 0.0303, 0.7359]]}, "definitions": "The barrier for holes is the channel's valence edge less the insulator's, and that for electrons is the insulator's conduction edge less the channel's. By our own rule, the glass's valence edge passes over one filled level for every 20 anions, which in oxides usually puts it 0.2 to 0.7 eV under the highest, and with nitrogen can put it further. Its conduction edge passes over up to as many empty levels that are spread over fewer than ten atoms.", "run_times": ["r²SCAN and HSE06 on the channel's crystal (8 atoms): 8 s on 16 vCPUs (Intel Xeon).", "melt, quench and vibrations of the glass with PET-MAD, 6 runs (137 atoms): 1,331 to 2,767 s each on 4 vCPUs (AMD EPYC, Intel Xeon).", "r²SCAN relaxation of the glass in the DFT code, 6 runs (137 atoms): 206 to 700 s each on 16 vCPUs (AMD EPYC, Intel Xeon).", "levels of the glass in the DFT code, once with HSE06 and twice with dielectric-dependent PBE0, 6 runs (137 atoms): 286 to 802 s each on 16 vCPUs (AMD EPYC, Intel Xeon).", "melt and quench of the insulator on the channel with PET-MAD, 10 runs (307 atoms): 1,260 to 2,042 s each on 16 vCPUs (AMD EPYC).", "r²SCAN relaxation of the stack in the DFT code, 10 runs (403 atoms): 172 to 356 s each on 16 vCPUs (AMD EPYC, Intel Xeon)."]}